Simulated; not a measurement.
{"material": "amorphous Sb₃₀As₁₈Ge₇Se₄₅", "family": "infrared chalcogenide glasses", "design": {"base": "Se", "second": "Ge", "second_percent": 7, "third": "Sb", "third_percent": 30, "fourth": "As", "fourth_percent": 18}, "nominal_atomic_percent": {"As": 18.0, "Ge": 7.0, "Sb": 30.0, "Se": 45.0}, "method": "One cell of this glass, which learned potentials quenched from the melt and DFT then relaxed. One cell's values scatter about the glass's. The melts were cooled under a load, which was chosen to bring six trial glasses near their measured densities. So fast a quench leaves more disorder than a real glass has, and the composition may really crystallise or unmix. VASP then calculated the cells in r²SCAN+rVV10 at one k-point, without spin. A cell counts as relaxed if no force is over 0.15 eV/Å. A learned potential proposes how the ions follow a strain or a field, and directions in which it slides are pinned. That can leave one cell's modulus a fifth too high. The moduli are Voigt's averages, an upper bound. Neighbours are counted within 0.4 Å of the sum of their covalent radii but not across four-membered rings, and their means are over the atoms. The mean bond length averages each kind of bond's median. The formation energy is from the elements' crystals and molecules, whose runs had their own cutoff and k-meshes, with no correction. The electrons' responses are plain r²SCAN's. The spectrum is of independent electrons on a finer mesh, with the empty bands raised by HSE06's shift. Tauc's line is fitted where α is 100,000 to 400,000 per cm. The index is at 1550 nm, from that spectrum alone. The index leaves out the defects' absorption, below the Tauc gap or under 0.25 eV in r²SCAN. A nearly gapless cell's index can be a fifth from the others'.", "check_against_measurements": {"summary": "Against measurements on chalcogenide films and glasses, this method's mean error, and its root-mean-square error in a change, were: density 3% low and 4% (32 cases, and 1 with no value); Young's modulus 14% low and 20% (32 cases); index 7% high and 11% (18 cases); dielectric constant κ 4% high and 24% (8 cases, and 2 with no value); Tauc gap 22% low and 29% (27 cases). Over amorphous materials of all sorts, they were 1% high and 2% for 50 bond lengths, and 1% high and 13% for 53 coordination numbers. Between like materials the Tauc gap did no better than predicting no change. There were too few cases to judge dielectric constant κ. No formation energy or thermal conductivity was compared.", "properties": {"density": {"bar": "met", "least_change_taken_as_resolved": "10%"}, "Young's modulus": {"bar": "missed, with an error in a change of 20%, against a bar of 13% and 44% for predicting no change", "least_change_taken_as_resolved": "22%"}, "refractive index": {"bar": "missed, with an error in a change of 11%, against a bar of 3.5% and 22% for predicting no change", "least_change_taken_as_resolved": "13%"}, "mean bond length": {"bar": "missed, with an error in a change of 2.7% among films, against a bar of 2% and 22% for predicting no change", "least_change_taken_as_resolved": "4%"}, "mean coordination number": {"bar": "missed, with an error in a change of 13% (15% among films), against a bar of 10% and 69% for predicting no change", "least_change_taken_as_resolved": "17%"}}, "failed": {"Tauc gap, between like materials": "an error in a change of 29%, against a bar of 9% and 24% for predicting no change"}}, "atoms_in_the_cell": {"As": 18, "Ge": 7, "Sb": 30, "Se": 45}, "density_g_per_cm3": 5.124, "youngs_modulus_gpa": 22.472, "mean_coordination": 2.66, "mean_bond_length_angstrom": 2.592, "formation_energy_ev_per_atom": -0.102, "static_dielectric_constant": 19.863, "refractive_index": 3.505, "tauc_gap_ev": 1.149, "bulk_modulus_gpa": 16.484, "shear_modulus_gpa": 8.828, "electronic_dielectric_constant": 11.091, "hse06_gap_between_levels_at_gamma_ev": 1.24, "failures": [], "structure_from_the_learned_potential": {"cubic_cell_side_angstrom": 14.309, "positions_angstrom": {"As": [[1.841, 9.171, 1.078], [14.087, 6.475, 7.167], [9.985, 10.02, 0.344], [8.184, 13.644, 4.446], [12.02, 5.962, 8.336], [5.804, 7.481, 0.373], [4.402, 7.334, 10.751], [3.81, 7.379, 13.135], [7.313, 12.554, 8.059], [7.049, 10.328, 9.133], [5.034, 0.421, 3.166], [1.647, 5.239, 0.392], [6.082, 0.13, 5.399], [1.956, 0.268, 5.218], [3.598, 9.802, 13.731], [1.498, 2.807, 2.755], [0.47, 13.153, 6.619], [8.802, 11.962, 6.153]], "Ge": [[3.911, 1.569, 0.304], [6.611, 5.356, 3.23], [3.718, 14.033, 8.235], [11.761, 8.064, 9.561], [3.532, 9.57, 10.254], [1.002, 7.695, 8.906], [0.184, 11.84, 3.399]], "Sb": [[3.649, 2.552, 10.461], [10.075, 3.615, 10.019], [6.769, 5.111, 10.888], [7.014, 1.099, 12.835], [12.994, 1.152, 8.328], [10.188, 6.784, 6.469], [3.884, 6.576, 6.142], [1.497, 3.789, 6.785], [3.703, 12.511, 3.663], [13.789, 13.253, 11.68], [0.11, 1.051, 1.241], [12.201, 10.256, 13.102], [3.63, 1.81, 6.604], [13.713, 8.504, 5.394], [9.827, 13.444, 10.525], [11.2, 11.16, 3.719], [9.947, 2.591, 0.552], [14.072, 4.757, 2.167], [6.417, 9.042, 4.992], [0.043, 2.092, 4.87], [9.192, 1.225, 6.934], [7.719, 10.501, 13.273], [11.55, 5.876, 13.065], [0.753, 7.481, 13.57], [0.741, 3.697, 12.623], [5.05, 12.233, 6.707], [10.292, 4.059, 3.854], [10.255, 9.407, 7.805], [6.883, 13.188, 1.969], [3.131, 7.091, 2.207]], "Se": [[13.269, 10.026, 2.501], [1.241, 11.147, 5.457], [0.278, 3.046, 8.974], [11.925, 11.615, 10.726], [4.515, 4.866, 4.295], [12.714, 7.425, 0.497], [9.224, 13.824, 13.018], [7.544, 7.866, 13.037], [10.563, 7.891, 11.638], [10.069, 12.077, 1.538], [7.707, 7.491, 3.364], [5.54, 10.933, 2.451], [1.749, 0.866, 13.524], [11.629, 7.358, 4.398], [7.764, 3.563, 4.303], [1.569, 13.071, 8.726], [4.629, 3.255, 12.754], [9.892, 5.048, 1.496], [5.529, 3.702, 9.074], [12.406, 10.363, 6.768], [1.757, 12.705, 1.843], [2.086, 10.445, 11.934], [5.219, 11.2, 10.44], [12.92, 12.72, 14.002], [12.121, 1.003, 10.848], [2.424, 6.115, 10.084], [10.604, 13.333, 7.132], [11.273, 2.797, 7.163], [4.581, 0.114, 10.408], [13.848, 9.003, 10.225], [8.552, 5.464, 8.978], [6.203, 7.337, 7.002], [13.458, 5.441, 11.394], [8.474, 1.575, 9.491], [6.152, 5.131, 0.853], [2.559, 9.333, 8.087], [8.659, 3.829, 12.251], [1.162, 6.428, 3.791], [8.768, 10.657, 10.826], [13.07, 2.943, 14.127], [7.451, 1.917, 0.991], [5.146, 13.801, 13.822], [10.943, 1.75, 2.847], [3.836, 8.682, 4.484], [12.714, 13.31, 3.927]]}}, "structure_relaxed_by_dft": {"cubic_cell_side_angstrom": 14.321, "positions_angstrom": {"As": [[1.762, 9.134, 1.051], [14.052, 6.33, 7.159], [10.002, 10.108, 0.347], [8.435, 13.539, 4.603], [11.992, 5.837, 8.383], [5.794, 7.648, 0.289], [4.326, 7.401, 10.737], [3.758, 7.557, 13.116], [7.308, 12.473, 8.21], [7.03, 10.232, 9.256], [5.02, 0.549, 3.313], [1.763, 5.143, 0.341], [6.242, 0.081, 5.424], [1.776, 0.203, 5.257], [3.47, 9.967, 13.726], [1.548, 2.758, 2.848], [0.416, 13.025, 6.723], [8.93, 11.922, 6.411]], "Ge": [[3.868, 1.722, 0.322], [7.067, 5.32, 2.992], [3.735, 13.966, 8.222], [11.798, 7.961, 9.619], [3.379, 9.597, 10.223], [0.998, 7.576, 8.876], [0.211, 11.805, 3.409]], "Sb": [[3.632, 2.487, 10.326], [9.887, 3.542, 10.16], [6.606, 5.15, 10.96], [7.073, 1.332, 12.775], [12.807, 1.186, 8.189], [10.126, 6.726, 6.579], [4.126, 6.554, 6.0], [1.595, 3.799, 6.948], [3.751, 12.548, 3.676], [13.71, 13.297, 11.627], [0.106, 1.008, 1.347], [12.275, 10.341, 13.178], [3.582, 1.673, 6.546], [13.643, 8.409, 5.423], [9.821, 13.797, 10.443], [11.182, 11.272, 3.698], [9.909, 2.606, 0.531], [14.187, 4.761, 2.147], [6.514, 9.212, 4.693], [0.06, 2.237, 4.999], [8.963, 1.155, 6.513], [7.744, 10.584, 13.259], [11.508, 5.876, 13.151], [0.764, 7.383, 13.546], [0.693, 3.595, 12.683], [5.144, 12.222, 6.692], [10.661, 3.661, 3.932], [10.279, 9.349, 7.921], [6.736, 13.504, 1.747], [3.233, 7.118, 2.242]], "Se": [[13.215, 10.068, 2.451], [1.275, 11.085, 5.448], [0.19, 3.006, 8.98], [11.928, 11.581, 10.815], [4.725, 4.978, 4.089], [12.802, 7.254, 0.61], [9.208, 14.066, 13.035], [7.521, 7.993, 12.95], [10.636, 7.954, 11.725], [10.06, 12.197, 1.504], [7.702, 7.811, 2.953], [5.473, 11.121, 2.292], [1.763, 0.846, 13.624], [11.523, 7.254, 4.472], [8.278, 3.212, 4.839], [1.629, 12.948, 8.772], [4.509, 3.269, 12.665], [9.943, 4.943, 1.725], [5.56, 3.699, 9.053], [12.384, 10.28, 6.779], [1.822, 12.648, 1.861], [1.939, 10.52, 11.905], [5.155, 11.131, 10.514], [12.941, 12.82, 14.013], [12.07, 1.086, 10.818], [2.396, 6.059, 10.157], [10.722, 13.307, 7.305], [11.064, 2.793, 7.168], [4.699, 0.117, 10.345], [13.894, 8.927, 10.172], [8.501, 5.539, 9.155], [6.406, 7.489, 6.732], [13.385, 5.333, 11.478], [8.291, 1.551, 9.647], [6.105, 5.329, 0.593], [2.509, 9.257, 8.025], [8.491, 3.94, 12.424], [1.195, 6.496, 3.726], [8.775, 10.77, 10.863], [13.076, 2.871, 14.248], [7.358, 2.068, 1.004], [5.145, 13.903, 13.936], [10.981, 1.42, 2.602], [3.867, 8.75, 4.398], [12.819, 13.327, 4.027]]}}, "run_times": ["melt and quench on a learned NEP in LAMMPS, and an anneal on PET-MAD-S 1.6, 6 runs (100 atoms): 1,129 to 1,522 s each on 4 vCPUs (AMD EPYC).", "r²SCAN+rVV10 relaxation in VASP, 6 runs (100 atoms): 664 to 2,199 s each on 16 vCPUs (AMD EPYC).", "r²SCAN response to a field in VASP, 3 runs (100 atoms): 2,315 to 3,034 s each on 16 vCPUs (AMD EPYC).", "r²SCAN+rVV10 force constants in VASP, 3 runs (100 atoms): 600 to 1,063 s each on 16 vCPUs (AMD EPYC).", "r²SCAN+rVV10 elastic constants in VASP, 6 runs (100 atoms): 893 to 3,780 s each on 16 vCPUs (AMD EPYC, Intel Xeon).", "HSE06 levels in VASP, 4 runs (100 atoms): 156 to 261 s each on 16 vCPUs (AMD EPYC).", "r²SCAN optical spectrum in VASP, 4 runs (100 atoms): 608 to 885 s each on 16 vCPUs (AMD EPYC).", "r²SCAN response to a field in VASP, with no result: 13,025 s on 16 vCPUs (AMD EPYC)."]}